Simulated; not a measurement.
{"formula": "CsCaHF2", "space_group": "P4/mmm", "property": "refractive index and optical absorption", "method": {"name": "r²SCAN by independent particles, moved to HSE06's gap, without excitons, local fields, phonons or spin–orbit coupling", "program": "dft", "known_error": "In our tests on 54 crystals with direct gaps over 1.2 eV, it missed the refractive index measured below the gap by 3% on average, while Abbe numbers were about a quarter too high, and absorption near the edge was often only half the measured."}, "notes": ["The onsets rest on HSE06's gap, which is too narrow in such halides, and leave out excitons, which lower a real edge and so take back part of that error. In our tests on five, that gap lay from 1.5 eV under the measured edge of absorption to 0.3 above it.", "The remaining notes are on the crystal's structure and ground state.", "The gap in r²SCAN is typically 20 to 30% too narrow, by our tests."], "structure": {"cell": {"a": 4.523, "c": 4.562}, "sites": [["Cs", "1a", 0, 0, 0], ["Ca", "1d", 0.5, 0.5, 0.5], ["H", "1c", 0.5, 0.5, 0], ["F", "2e", 0, 0.5, 0.5]], "relaxed_in": "r²SCAN", "starting_structure": "a calculated one from the Alexandria database"}, "values": {"refractive_index_at_long_wavelengths": 1.59, "electronic_permittivity": 2.53, "refractive_index_at_589_nm": 1.61, "birefringence_at_long_wavelengths": 0.003, "birefringence_at_589_nm": 0.003, "abbe_number": 45, "onset_of_direct_absorption_at_1_per_μm_eV": 5.79, "onset_above_band_gap_eV": 0.19, "onset_of_direct_absorption_at_10_per_μm_eV": 6.1, "direct_absorption_at_589_nm_per_μm": 0, "efficiency_of_an_ideal_solar_cell_0.5_μm_thick_by_direct_absorption_percent": 0.0}, "ground_state": {"method": "r²SCAN", "program": "dft", "energy_above_hull_meV_per_atom": 3, "magnetic_order": "none"}, "notes_on_the_results": {"notes": ["Every transition is moved up by 0.87 eV, which makes the least direct gap 5.78 eV, as in HSE06. The band gap in HSE06 is 5.60 eV, and without phonons nothing is absorbed between the two.", "The transition across r²SCAN's least direct gap, at R, is allowed: its Kane energy 2|p|²/m is 2.08 eV, as a mean over polarisations (3.1 across c and 0.00 along c).", "Some polarisation reaches 1 per μm at 5.78 eV, and at 6.25 eV all of them do, a spread of 0.47 eV. By axis, it is first reached at 5.78 eV across c and 6.25 eV along c.", "Up to 13 eV, the mean ε₂, smoothed by 0.1 eV, has peaks of 2.0 at 7.0 eV, 1.2 at 8.6 eV and 2.5 at 10.6 eV."]}, "run_times": {"this_property": ["HSE06 single point with band energies (5 atoms, 54 k-points, bands at 3 k-points): 3 s on 16 vCPUs (AMD EPYC).", "r²SCAN single point with independent-particle optics (5 atoms, 180 k-points, 45-point k-mesh for the optics, 42 bands, k·p interpolation between the k-points): 12 s on 4 vCPUs (AMD EPYC).", "r²SCAN single point with independent-particle optics (5 atoms, 180 k-points, 1 k-point for the optics, 17 empty bands): 7 s on 4 vCPUs (Intel Xeon).", "Together these used 2.1 vCPU-minutes."]}}